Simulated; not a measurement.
{"formula": "BaSb2", "space_group": "P2_1/m", "property": "surface energy and work function", "of": {"face": "(1 0 -2)", "termination": "Sb, with BaSb at 0.21 Å beneath it as cut"}, "method": {"name": "r²SCAN+rVV10 on a slab", "program": "dft", "known_error": "In our r²SCAN tests, work functions were 0.2 eV too low on average and up to 0.7 (37 faces of 16 crystals), and five elements' mean surface energies within 21% of measurement; compounds' are untested."}, "notes": ["The surface stress is rough: in our test on one face of a metal, it went from 0.8 to 1.9 N/m with the mesh and the thickness.", "The cut breaks 14.4 Ba–Sb (3.55 to 3.87 Å) bonds per nm², for the two new faces together.", "The slab is bare and stoichiometric. A learned potential (PET-OMat) chose its cut and starting positions, from which r²SCAN+rVV10 relaxed it, with its middle held. A reconstruction may have been missed, and no other thickness was tried.", "The values leave out spin–orbit coupling."], "caution": "The crystal's structure or ground state is in some doubt; see the notes after the results.", "structure": {"cell": {"a": 5.194, "b": 4.388, "c": 9.469, "beta": 101.13}, "sites": [["Ba", "2e", 0.0859, 0.25, 0.2152], ["Sb", "2e", 0.4536, 0.25, 0.8965], ["Sb", "2e", 0.6704, 0.25, 0.4782]], "relaxed_in": "r²SCAN+rVV10", "starting_structure": "a calculated one from the Materials Project", "slab": {"atoms": 24, "thickness_A": 15.3, "surface_cell": {"a": 4.39, "b": 12.63, "gamma": 90.0}}}, "values": {"surface_energy_J_per_m2": 0.48, "work_function_eV": 3.3, "tensile_surface_stress_averaged_over_directions_N_per_m": 0.7, "outer_atoms_move_out_from_slab_middle_A": {"Sb": 0.06}}, "ground_state": {"method": "r²SCAN+rVV10", "program": "dft", "energy_above_hull_meV_per_atom": 0, "magnetic_order": "none"}, "notes_on_the_results": {"notes": ["The remaining notes are on the crystal's structure and ground state.", "The ground state's bands, in r²SCAN+rVV10, touch or overlap only slightly, and that functional can close a real gap."]}, "run_times": {"this_property": ["The learned potential PET-OMat, first guess at the structure, which DFT may not use (6 atoms): 9 s on 4 vCPUs (AMD EPYC).", "The learned potential PET-OMat, screening and relaxations of candidate slabs, 3 runs (at most 112 atoms): from 32 s (1 face) to 2.0 min (14 faces) on 16 vCPUs, summing to 3.1 min.", "r²SCAN+rVV10 relaxation in a fixed cell, 5 runs (cell with vacuum): from 23 s (12 atoms, 63 k-points, 7 steps) to 1.8 min (24 atoms, 36 k-points, 7 steps) on 16 vCPUs (AMD EPYC), summing to 4.5 min.", "r²SCAN+rVV10 single point, 9 runs: from 15 s (6 atoms, 1,014 k-points) to 66 s (24 atoms, 64 k-points, cell with vacuum) on 16 vCPUs (AMD EPYC), summing to 4.5 min.", "Together these used 3.2 vCPU-hours.", "These runs were for 5 cuts of its faces together."]}}